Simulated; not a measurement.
{"formula": "Sr2CaUS6", "space_group": "P2_1/c", "property": "effective masses", "method": {"name": "r²SCAN+rVV10 without spin–orbit coupling or phonons, as the bare bands' conductivity masses, averaged over each edge's carriers at 300 K", "program": "The DFT code and BoltzTraP2 26.3.1"}, "notes": ["A carrier's mass is the harmonic mean over directions.", "The distance to the next band is the least at one k-point, among the states within 0.1 eV of the edge.", "A density-of-states mass gives the effective density of states at 300 K, and can lie under the conductivity mass where a band isn't parabolic.", "Values are capped at 50 mₑ. A heavier mass is only rough, and the interpolation's noise can make it far too light.", "In reality an actinide's 5f bands are much changed by spin–orbit coupling and by correlation, which are left out, so the figures for any edge that is made of them are only a rough guide.", "Coordinates of k are in the reciprocal axes of the conventional cell.", "The remaining notes are on the crystal's structure and ground state.", "The gap in r²SCAN+rVV10 is typically 20 to 30% too narrow, by our tests.", "With spin–orbit coupling a gap in r²SCAN+rVV10 is usually too narrow, so it needn't be nearer the real one than the gap without."], "caution": "Some of these results are doubtful; see the notes after them.", "values": {"electron_mass_mₑ": "over 50", "electron_masses_by_direction_mₑ": {"along a": "over 50", "normal to the ab plane": "over 50", "along b": "over 50"}, "electron_density_of_states_mass_mₑ": 33, "effective_density_of_conduction_states_at_300_K_per_cm3": 4.8e+21, "conduction_bottom_at": "zone-boundary point k = (0.5, 0, 0)", "distance_to_the_next_conduction_band_eV": 0.0, "hole_mass_mₑ": 3.0, "hole_masses_by_direction_mₑ": {"normal to the ab plane": 1.4, "along b": 7.0, "along a": 7.5}, "hole_density_of_states_mass_mₑ": 5.1, "effective_density_of_valence_states_at_300_K_per_cm3": 2.9e+20, "valence_top_at": "zone-boundary point k = (0.5, 0, 0)", "distance_to_the_next_valence_band_eV": 0.0}, "structure": {"cell": {"a": 6.852, "b": 7.432, "c": 12.067, "beta": 123.97}, "sites": [["Sr", "4e", 0.2181, 0.0846, 0.7475], ["Ca", "2a", 0, 0, 0], ["U", "2d", 0.5, 0, 0.5], ["S", "4e", 0.1416, 0.181, 0.4439], ["S", "4e", 0.2646, 0.7061, 0.4368], ["S", "4e", 0.3786, 0.0384, 0.2605]], "relaxed_in": "r²SCAN+rVV10", "starting_structure": "a calculated one from the Alexandria database"}, "ground_state": {"method": "r²SCAN+rVV10", "program": "dft", "energy_above_hull_meV_per_atom": 34, "magnetic_order": "none"}, "notes_on_the_results": {"notes": ["Electrons, whose edge lies at the zone-boundary point k = (0.5, 0, 0): 170 mₑ along a, 2700 normal to the ab plane and 4300 along b, with a harmonic mean of 470. Their density-of-states mass, with all bands and valleys, is 33.3 mₑ. At the edge's own wavevector, the next band lies 0.01 eV higher. Among the states within 0.1 eV of the edge, that vertical distance falls to zero.", "The gap of these bands, 1.21 eV, is well under HSE06's with spin–orbit coupling, 2.11, so their edges may be other states than the real ones, or have other shapes."], "on_the_method": {"known_error": "We have no test on bands as narrow as its electrons', whose masses depend strongly on the functional, and whose real carriers often hop as small polarons."}}, "run_times": {"this_property": ["r²SCAN+rVV10 single point with band energies, 5 runs (20 atoms, 24 k-points): from 9 s (bands at 33 k-points) to 42 s (bands at 320 k-points) on 16 vCPUs, summing to 1.9 min.", "BoltzTraP2, band interpolation and Boltzmann transport (20 atoms, 14 bands, 487 irreducible k-points): 5 s on 4 vCPUs (Intel Xeon).", "Together these used 31 vCPU-minutes."]}}